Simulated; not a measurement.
{"formula": "AgIn5S8", "space_group": "F-43m", "property": "lattice thermal conductivity", "of": {"temperature_K": 300}, "method": {"name": "the phonons' Boltzmann equation with three-phonon, four-phonon and isotope scattering, and wave-like tunnelling between branches, on forces from r²SCAN", "program": "The DFT code, phono3py 4.13 and FourPhonon 1.3, with our own scripts for the force constants", "known_error": "In our test of r²SCAN near 300 K on 44 crystals that are bonded in three dimensions, it lay typically 13% above single crystals' measured values and 50% above polycrystals', and one in ten was off by a factor of 2."}, "notes": ["The crystal is taken as perfectly ordered, and any mixing of its elements on one kind of site, as in a solid solution, would usually lower the conductivity, and greatly if their masses differ widely.", "The conductivity is a mean over directions, for the perfect lattice as it is at 0 K, whether or not that survives to this temperature.", "The force constants were fitted to the forces in 56 randomly displaced supercells, with Born charges found by perturbation theory with r²SCAN.", "The strongest bonds set the cubic forces' share, which says little of a loosely held atom.", "The carriers' medians are weighted by the heat that each mode carries, and that of the free path needn't be the product of the other two. These medians follow whichever modes still carry the heat, so more scattering can raise them.", "Branches are counted from the lowest at each wavevector.", "The phonons' mesh has 729 wavevectors, and a listed mode's share of the heat is that of all its equivalent wavevectors together. The modes nearest Γ also stand for the longer waves that the mesh misses, so their shares, and those of the lowest frequencies, depend on the mesh.", "Tunnelling between branches is in the conductivity, and is left out of the shares of the heat and of the medians.", "An element's sites are numbered in the order in which the structure lists them.", "Wavevectors q are in the reciprocal axes of the conventional cell.", "The remaining notes are on the crystal's structure and ground state.", "r²SCAN puts Cu's and Ag's filled d levels too high, so such a compound's gap is typically 0.6 to 1.1 eV too narrow, and can close."], "caution": "The crystal's structure or ground state is in some doubt; see the notes after the results.", "values": {"conductivity_W_per_m_K": 2.3, "isotopically_pure_conductivity_W_per_m_K": 2.3, "conductivity_in_100_nm_grains_W_per_m_K": 1.3, "frequency_below_which_heat_is_carried_in_100_nm_grains_cm-1": {"50%": 43, "90%": 136}, "percent_of_heat_by_the_lowest_three_branches_in_100_nm_grains": 56, "lattice_thermal_diffusivity_mm2_per_s": 1.4, "isochoric_heat_capacity_MJ_per_m3_K": 1.66, "heat_carriers": {"median_free_path_nm": 56, "median_speed_km_per_s": 2.1, "median_lifetime_ps": 26, "percent_of_heat_capacity_that_carries_half_the_heat": 0.32}, "frequency_below_which_heat_is_carried_cm-1": {"50%": 29, "90%": 106}, "percent_of_heat_by_frequency_cm-1": {"0 to 20": 28, "20 to 40": 39, "40 to 60": 11, "60 to 80": 3, "80 to 100": 7, "100 to 120": 5, "120 to 140": 2, "140 to 160": 1, "over 160": 4}, "percent_of_heat_by_branch": {"1": 26, "2": 27, "3": 21, "4": 1, "5": 1, "6": 4, "7 to 42": 20}, "modes_that_carry_the_most_heat": [{"branch": 3, "at": "q = (1/9, 1/9, 1/9)", "equivalent_wavevectors": 8, "frequency_cm-1": 29, "speed_km_per_s": 4.8, "lifetime_ps": 43, "percent_of_heat": 12.4}, {"branch": 1, "at": "q = (1/9, 1/9, 1/9)", "equivalent_wavevectors": 8, "frequency_cm-1": 12, "speed_km_per_s": 1.9, "lifetime_ps": 180, "percent_of_heat": 7.9}, {"branch": 2, "at": "q = (1/9, 1/9, 1/9)", "equivalent_wavevectors": 8, "frequency_cm-1": 12, "speed_km_per_s": 1.9, "lifetime_ps": 180, "percent_of_heat": 7.9}, {"branch": 2, "at": "q = (2/9, 0, 0)", "equivalent_wavevectors": 6, "frequency_cm-1": 18, "speed_km_per_s": 2.4, "lifetime_ps": 100, "percent_of_heat": 5.3}, {"branch": 1, "at": "q = (2/9, 0, 0)", "equivalent_wavevectors": 6, "frequency_cm-1": 18, "speed_km_per_s": 2.4, "lifetime_ps": 100, "percent_of_heat": 5.3}, {"branch": 3, "at": "q = (2/9, 0, 0)", "equivalent_wavevectors": 6, "frequency_cm-1": 29, "speed_km_per_s": 4.1, "lifetime_ps": 30, "percent_of_heat": 4.5}, {"branch": 2, "at": "q = (2/9, 2/9, 0)", "equivalent_wavevectors": 12, "frequency_cm-1": 25, "speed_km_per_s": 2.5, "lifetime_ps": 43, "percent_of_heat": 3.8}, {"branch": 1, "at": "q = (1/3, 1/9, 1/9)", "equivalent_wavevectors": 24, "frequency_cm-1": 24, "speed_km_per_s": 2.3, "lifetime_ps": 24, "percent_of_heat": 3.6}], "heat_capacity_weighted_anharmonic_linewidth_percent_of_frequency": 3.1, "cubic_forces_at_classical_thermal_displacements_percent_of_harmonic": 20, "four_phonon_percent_of_heat_carrying_phonons_scattering": 11, "tunnelling_percent_of_conductivity": 11}, "measured": ["Measured on AgIn5S8 (alloy, Fd-3m): thermal conductivity 2.6 W/(m K) (300 K, absolute steady-state method)."], "structure": {"cell": {"a": 10.882}, "sites": [["Ag", "4a", 0, 0, 0], ["In", "4c", 0.25, 0.25, 0.25], ["In", "16e", 0.6309, 0.6309, 0.6309], ["S", "16e", 0.3839, 0.3839, 0.3839], ["S", "16e", 0.8676, 0.8676, 0.8676]], "relaxed_in": "r²SCAN", "starting_structure": "a calculated one from the Materials Project"}, "ground_state": {"method": "r²SCAN", "program": "dft", "energy_above_hull_meV_per_atom": 0, "magnetic_order": "none"}, "notes_on_the_results": {"notes": ["The conductivity would be 11% higher without four-phonon scattering, and unchanged in the relaxation-time approximation.", "Our own correction for the longest sound waves, which phono3py's mesh samples poorly, gives 17% of the conductivity.", "The grains' walls are taken to scatter every phonon. The conductivity in grains includes 0.21 W/(m K) of tunnelling, which was calculated again with the walls' scattering added to the modes' widths.", "Tunnelling isn't calculated again for the mean values without four-phonon scattering and with one isotope of each element, but is held at 0.25 W/(m K).", "By the fitted force constants, the lowest optical mode at Γ is 47 cm⁻¹, with 85% of its kinetic energy on In (85% on In2) and 15% on S (13% on S2); and the lowest mode of the waves that double the cell, at L, is 34 cm⁻¹, moving the atoms mostly across the wavevector, with 55% of its kinetic energy on In (53% on In2), 25% on Ag and 19% on S (13% on S2). Under 40 cm⁻¹ the fit can be off by tens of cm⁻¹, and can hide a weak instability. A mode can be low because its atoms are heavy, so these shares needn't show which atom is held most loosely.", "A separate calculation of its harmonic spectrum, by frozen waves, found no imaginary mode at its own wavevectors.", "The remaining notes are on the crystal's structure and ground state.", "Learned potentials relaxed some other structures of this formula and put them higher, and DFT didn't calculate them, so one may still be lower."]}, "run_times": {"this_property": ["Drawing of randomly displaced supercells: 1 s on 4 vCPUs (AMD EPYC).", "r²SCAN single point, 60 runs: from 16 s (56 atoms, 16 k-points) to 86 s (70 atoms, 36 k-points) on 16 vCPUs, summing to 32 min.", "r²SCAN DFPT permittivity and Born charges with their ground state (14 atoms, 5×5×5 k-mesh, further k-points of its own for the field's response): 37 s on 16 vCPUs (AMD EPYC).", "phono3py and FourPhonon, phonon Boltzmann transport with three-phonon scattering and randomly sampled four-phonon processes, after a fit of force constants to given forces (14 atoms, 729 three-phonon q-points): 84 s on 16 vCPUs (Intel Xeon).", "Together these used 9.2 vCPU-hours."]}}